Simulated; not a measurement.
{"formula": "AgVOF4", "space_group": "P2_1/c", "property": "quasiparticle band gap", "method": {"name": "G₀W₀ from r²SCAN with the DFT code's correction for the incomplete basis, without phonons or spin–orbit coupling, but for the values that name the coupling", "program": "The DFT code, with the basis correction from", "known_error": "In our tests on 28 compounds of Ti, V or Cr, G₀W₀ from r²SCAN with the basis correction and the self-energy's diagonal alone missed 9 measured band gaps by 0.3 eV on average (by 6% in the median) and by 0.9 at worst, and was too wide in 7 and too narrow in 2. It lay from 0.27 eV below to 2.61 eV above the 19 measured optical gaps, which excitons can lower, and differed from them by 32% in the median. Spin–orbit coupling was included in 24 of those tests."}, "notes": ["For the gap with spin–orbit coupling, each band edge is moved as the coupling moves it in r²SCAN.", "Excitons absorb light below this gap: by some tens of meV in a covalent semiconductor, by up to several tenths of an eV in an oxide, and by 1 to 4 eV where molecular ions or separate groups, such as NO₂⁻ or VO₄³⁻, hold them.", "Coordinates of k are in the reciprocal axes of the conventional cell."], "caution": "The crystal's structure or ground state is in some doubt; see the notes after the results.", "structure": {"cell": {"a": 5.439, "b": 4.912, "c": 13.811, "beta": 98.48}, "sites": [["Ag", "4e", 0.1739, -0.0317, 0.4159], ["V", "4e", 0.3412, -0.0018, 0.1419], ["O", "4e", 0.1693, 0.7036, 0.5712], ["F", "4e", 0.1163, 0.2126, 0.1878], ["F", "4e", 0.3894, 0.2217, 0.5599], ["F", "4e", 0.3507, 0.1094, 0.8717], ["F", "4e", 0.3809, 0.6748, 0.7592]], "relaxed_in": "r²SCAN", "starting_structure": "a calculated one from the Materials Project"}, "values": {"band_gap_eV": 3.88, "gap_type": "direct, or nearly so", "valence_top_at": "zone-boundary point k = (0.5, 0, 0)", "conduction_bottom_at": "zone-boundary point k = (0.5, 0, 0)", "least_direct_gap_eV": 3.88, "numerical_error_eV": 0.25, "quasiparticle_weight_at_valence_top": 0.68, "quasiparticle_weight_at_conduction_bottom": 0.67, "gap_between_the_same_states_in_r²SCAN_eV": 1.81, "gap_between_the_same_states_with_bare_exchange_eV": 16.1, "band_gap_with_spin_orbit_eV": 3.81, "least_direct_gap_with_spin_orbit_eV": 3.81}, "ground_state": {"method": "r²SCAN", "program": "dft", "energy_above_hull_meV_per_atom": 0, "band_gap_eV": 1.8, "magnetic_order": "none"}, "notes_on_the_results": {"notes": ["Other k-points, in another valley or along a flat band, lie so near an edge in energy that whether the gap is direct is too close to tell. Taken at face value, the valence band is 0.02 eV lower at a point near k = (0.38, 0.08, −0.37) than at the zone-boundary point k = (0.5, 0, 0), and the conduction band is about as high at the zone-boundary point k = (0.5, 0.5, 0) as at the zone-boundary point k = (0.5, 0, 0).", "On 18 k-points, with the screening and the empty bands cut off at 100 eV, G₀W₀'s gap is an unconverged 4.03 eV between the final edge states. Extrapolating the mesh, from 9 and 18 points, changes that by −0.02 eV. The DFT code's own correction for the incomplete basis, taken from two further runs on that finer mesh, one without it and one with it and with the program's own choice of bands and screening cutoff, changes it by −0.14 eV. An edge lies between the mesh's points, where the correction is interpolated. The numerical error is about ±0.25 eV, mostly from the basis. The basis's share of that error isn't measured for this crystal, but is taken as 40% of the correction, and at least 0.25 eV.", "G₀W₀ more than doubles r²SCAN's gap, so it depends more than usual on that start. In our tests on 14 such crystals (with an extrapolated basis), a start from HSE06 gave 0.1 to 1.3 eV more, with a median of 0.45.", "The compact d levels of Ag and V converge very slowly with the basis in GW, so where they form a band edge, the gap rests on the DFT code's correction for that basis, and may be off by a few tenths of an eV. Its accuracy isn't established for V, where the error may be larger.", "As is usual, this G₀W₀ takes only the self-energy's diagonal, and linearises the quasiparticle equation. The weights Z are from the runs without the basis correction.", "The DFT code gives the quasiparticle levels and their correction for the basis, and our own scripts extrapolate them in k-points and interpolate them onto a denser mesh of k-points.", "The remaining notes are on the crystal's structure and ground state.", "The crystal's relaxation moved far from the starting structure."]}, "run_times": {"this_property": ["G₀W₀@r²SCAN quasiparticle energies with their ground state, 2 runs (28 atoms, 961 bands, 100 eV screening cutoff): 21 s (9 k-points) and 49 s (18 k-points) on 16 vCPUs (AMD EPYC).", "r²SCAN single point with band energies, 2 runs (28 atoms, 32 k-points): 13 s (bands at 2 k-points) and 18 s (bands at 8 k-points) on 4 vCPUs (AMD EPYC).", "G₀W₀@r²SCAN quasiparticle energies without the basis correction, with their ground state (28 atoms, 18 k-points, 961 bands, 100 eV screening cutoff): 4.8 min on 4 vCPUs (Intel Xeon).", "G₀W₀@r²SCAN quasiparticle energies with the basis correction, with their ground state (28 atoms, 18 k-points, 633 bands, 100 eV screening cutoff): 6.5 min on 4 vCPUs (Intel Xeon).", "r²SCAN+SOC single point with band energies (28 atoms, 32 k-points, with a search for the band edges over many further k-points): 22 s on 16 vCPUs (AMD EPYC).", "Together these used 72 vCPU-minutes."]}}